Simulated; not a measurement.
{"formula": "K3DyY2S6", "space_group": "C2/m", "property": "refractive index and optical absorption", "method": {"name": "r²SCAN+rVV10 by independent particles, moved to HSE06's gap, without excitons, local fields, phonons or spin–orbit coupling", "program": "our DFT code", "known_error": "We have no test with 4f electrons held in the core, and in our tests on 54 other crystals with direct gaps over 1.2 eV, it missed the refractive index measured below the gap by 3% on average."}, "notes": ["The 4f electrons of Dy are held in the core, so every transition from or to them is missing, and the real crystal can absorb light below these onsets.", "The onsets share the error of HSE06's gap. In our tests on six semiconductors with 4f electrons in the core, HSE06's gap was narrower than the measured one, mostly an edge of absorption, by 0.35 eV on average and by up to 0.6.", "Coordinates of k are in the reciprocal axes of the conventional cell.", "The remaining notes are on the crystal's structure and ground state.", "Dy is calculated as trivalent, with its 4f electrons held in the core, so their moment and levels are left out. Its PAW file is pslibrary's, regenerated with an added f projector that was set by agreement with VASP.", "The gap in r²SCAN+rVV10 is usually too narrow, but the 4f levels that are left out, above all Pr's and Tb's, can really lie inside a wide gap, and make the real one narrower still."], "values": {"refractive_index_at_long_wavelengths": 2.15, "electronic_permittivity": 4.61, "refractive_index_at_589_nm": 2.24, "refractive_index_at_589_nm_by_polarisation": {"perpendicular to the ab plane": 2.16, "along b": 2.28, "along a": 2.28}, "birefringence_at_long_wavelengths": 0.096, "birefringence_at_589_nm": 0.121, "abbe_number": 16, "onset_of_direct_absorption_at_1_per_μm_eV": 3.98, "onset_above_band_gap_eV": 0.72, "onset_of_direct_absorption_at_10_per_μm_eV": 4.05, "direct_absorption_at_589_nm_per_μm": 0, "efficiency_of_an_ideal_solar_cell_0.5_μm_thick_by_direct_absorption_percent": 0.0}, "structure": {"cell": {"a": 6.966, "b": 12.067, "c": 7.629, "beta": 107.73}, "sites": [["K", "2a", 0, 0, 0], ["K", "4g", 0, 0.3333, 0], ["Dy", "2d", 0, 0.5, 0.5], ["Y", "4h", 0, 0.1667, 0.5], ["S", "4i", 0.2353, 0, 0.7043], ["S", "8j", 0.2346, 0.3336, 0.7043]], "relaxed_in": "r²SCAN+rVV10", "starting_structure": "a calculated one from the Alexandria database"}, "ground_state": {"method": "r²SCAN+rVV10", "program": "our DFT code", "energy_above_hull_meV_per_atom": 0, "magnetic_order_without_4f_moments": "none"}, "notes_on_the_results": {"notes": ["Every transition is moved up by 0.63 eV, which makes the least direct gap 3.68 eV, as in HSE06. The band gap in HSE06 is 3.26 eV, and without phonons nothing is absorbed between the two.", "The transition across r²SCAN+rVV10's least direct gap, at a point near k = (0, 0.89, 0), is forbidden or nearly so: its Kane energy 2|p|²/m is under 0.01 eV. The first transition at that point whose mean Kane energy is 1 eV or more lies 0.39 eV higher.", "Direct absorption that is under 1 per μm, but can still matter in a thick piece, begins at the least direct gap of 3.68 eV.", "The polarisations' onsets lie close together: their spread, from where one reaches 1 per μm to where all do, is 0.03 eV.", "Up to 11 eV, the mean ε₂, smoothed by 0.1 eV, has peaks of 7.4 at 4.7 eV, 7.7 at 7.2 eV and 7.4 at 8.3 eV."]}, "run_times": {"this_property": ["Our DFT code, HSE06 single point with band energies (12 atoms, 36 k-points, bands at 4 k-points): 2.4 min on 16 vCPUs (Intel Xeon).", "Our DFT code, r²SCAN+rVV10 single point with independent-particle optics (12 atoms, 4×4×4 k-mesh, 119 bands, k·p interpolation between the k-points): 95 s on 4 vCPUs (Intel Xeon).", "Our DFT code, r²SCAN+rVV10 single point with independent-particle optics (12 atoms, 4×4×4 k-mesh, 1 k-point for the optics, 40 empty bands): 42 s on 4 vCPUs (Intel Xeon).", "Together these used 48 vCPU-minutes."]}}